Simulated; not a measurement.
{"formula": "SiTe", "space_group": "Cmc2_1", "property": "second-order optical susceptibility", "method": {"name": "r²SCAN perturbation theory to third order, for the electrons at low frequency with the ions held, on the structure from r²SCAN+rVV10", "program": "The DFT code, with our own scripts for the figures over directions", "known_error": "In our tests on CdTe, ZnGeP₂, GaAs and ZnO, whose gaps in r²SCAN are under 1.5 eV, the largest entries were 1.2, 1.2, 1.35 and 3.2 times those measured with infrared light (ZnO's by Zu et al., arXiv:2304.14532), and a smaller entry was far rougher."}, "notes": ["The response has local fields but no excitons, and keeps r²SCAN's own gap, which is about 0.8 eV on its k-mesh, though a mesh can miss the band edges.", "d is half of χ⁽²⁾, in Voigt's notation with x, y and z along a, b and c. Symmetry, and Kleinman's at low frequency, gives the entries that aren't listed, and all change sign in the inverted crystal.", "A powder's d is Kurtz and Perry's root mean square over orientations, which ignores phase matching. The largest d is a size, without its sign.", "The values leave out spin–orbit coupling.", "The remaining notes are on the crystal's structure and ground state.", "Without spin–orbit coupling, a narrow gap in r²SCAN+rVV10 of a compound of Sb, Te, Hg or Tl can be too wide as well as too narrow."], "values": {"powder_d_pm_per_V": 266, "largest_d_with_pump_and_harmonic_polarised_alike_pm_per_V": 555, "light_polarised_for_that_d": "along c", "d_pm_per_V": {"d33": -555, "d32": -93.4, "d31": -50.6}, "refractive_indices_for_light_polarised": {"along a": 3.457, "along b": 2.993, "along c": 3.332}, "miller_ratio_pm_per_V": 0.294}, "structure": {"cell": {"a": 3.839, "b": 14.692, "c": 4.066}, "sites": [["Si", "4a", 0, 0.0414, 0], ["Te", "4a", 0, 0.3496, 0.3936]], "relaxed_in": "r²SCAN+rVV10", "starting_structure": "a calculated one from the Alexandria database"}, "ground_state": {"method": "r²SCAN+rVV10", "program": "dft", "energy_above_hull_meV_per_atom": 58, "magnetic_order": "none"}, "notes_on_the_results": {"notes": ["Miller's ratio is the powder's d over the cube of the mean linear susceptibility. The run bounds its own numerical error at 0.31 pm/V in an entry of d."]}, "run_times": {"this_property": ["r²SCAN DFPT Raman tensors and χ⁽²⁾ with their ground state (4 atoms, 72 k-points, 576-point k-mesh for the density and further k-points of its own for the field's response): 5.2 min on 16 vCPUs (AMD EPYC)."]}}